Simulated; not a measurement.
{"subject": "A step of wet etching: the Si–C bond of SiF₃–CH₃, attacked in water by water, helped by NH₃, with 3 further water molecules", "context": "The cluster is a free molecule that stands for one site of a low-k organosilicate, with no lattice to hold it. The etchant is met in ammonia and the SC-1 clean. Clusters and etchants are crossed systematically, so this needn't be a workable etch, and one step's rate isn't a film's etch rate.", "cluster_smiles": "F[Si:1](F)(F)[CH3:2]", "etchant_smiles": "[OH2:3].N", "numbered_atoms": "1 is the centre, 2 leaves it, and 3 or an atom like it attacks. Protons on N, O, S and halogens are free to move, so the names are of the starting forms.", "total_charge": 0, "method": {"search": "A learned potential (OrbMol-v2), with a correction for the solvent that we fitted to DFT, searched at random for the complexes, intermediates and saddles, with protons passing directly or by way of the other molecules. It kept only paths on which the named etchant breaks the named bond, though a water may bind the centre too, and which leave the cluster's other bonds whole. So an attack by another of the molecules, on another bond or on a capping group may be faster. Most of that search ran on a quicker network that we taught to copy the potential, which then refined the lowest. All structures are closed shells, so no path by way of radicals, or of the solid's own electrons and holes, was searched.", "structures_and_vibrations": "B3LYP-D4 in PySCF, in a C-PCM continuum of water with SMD's radii (but at least 2 Å for metals), then converged the lowest candidates, followed each saddle downhill to both its ends by relaxations in short steps, and gave the vibrations, by differences of its forces. Its basis is def2-SVP on H to F, and def2-TZVP on heavier atoms without the main groups' f functions, with diffuse functions on N, chalcogens and halogens. Every structure, vibration and energy here is from DFT or beyond. ", "energies": "Final energies are single points by PySCF, in the def2-TZVPD basis with density fitting, in SMD's continuum of water at 25 °C, with SMD18's radii for Br and I and at least 2 Å for each metal. Elements past Kr have def2's scalar-relativistic core potentials, and there is no other relativity, no spin–orbit coupling and no counterpoise correction. The second continuum is C-PCM, with 1.2 times the van der Waals radii (1.32 Å for H, and at least 2.4 Å for metals) and no surface tensions. The values in a vacuum are on the same structures. There most ions with two or more negative charges don't bind their last electrons, which only the basis holds in. CCSD(T) is a composite estimate of its basis limit in a vacuum, with ωB97M-V's solvation energy added: Hartree–Fock in quadruple zeta, MP2's correlation extrapolated from triple and quadruple zeta (both by PySCF), and Psi4's DLPNO-CCSD(T) less its local MP2 in triple zeta, with its normal cut-offs, but for a tight one on pairs and looser ones on triples. The bases are jun-cc-pV(n+d)Z for H, B to F and Al to Cl, cc-pwCVnZ for the d block, and aug-cc-pwCVnZ less its highest diffuse shell for the heavier p block, with core potentials from Cu on. The d block's outer cores and the heavier p block's d shells are correlated, and other cores are frozen. On 14 small reactions of ours, the local approximation was 0.014 eV (0.6% of their mean size) from canonical CCSD(T) on average, and at most 0.04 eV (3%), and bound every complex a little too weakly.", "charges_and_bond_orders": "Charges, Wiberg's bond orders (both in intrinsic atomic orbitals) and frontier levels are ωB97M-V's in SMD. Atoms are numbered by their lines in that point's own structure, and angles are in degrees.", "free_energies": "A free energy adds to each method's energy the zero-point and thermal terms of a rigid rotor and harmonic oscillator, with Grimme's free-rotor entropy for soft modes, at 1 mol/L. Each state is the lowest arrangement that was found for it, with no symmetry number or entropy of conformers, so values are for one bond. Changes of conformer and of hydrogen bonds, the moves of protons away from an intermediate's centre or within the reactants' and products' complexes, and a metal's uptake of water are all taken to be fast.", "barriers_and_rates": "The barrier is the largest rise in free energy along the path, from the separate reactants, their complex, or any intermediate that is reached before that rise's top. B3LYP-D4, with estimated thermal terms, judges which minima off the path are so reached. But where such a minimum seemed deep enough to raise the barrier, and its way in lay within about 30 kJ/mol of that top, ωB97M-V at 25 °C settles it for all methods. Every method's barrier is along the path that is lowest by ωB97M-V, which needn't be its own lowest. Rates are Eyring's, with no tunnelling or recrossing. The continuum is that of pure water at 25 °C at every temperature, which is a rough stand-in for a hot or concentrated bath, and its own entropy is counted in the energy. Bringing molecules together costs a gas's entropy here, so a barrier from the separate reactants probably grows too fast with temperature, by roughly 15 kJ/mol in 100 K, and these rates give no reliable activation energy."}, "known_errors": "These calculations missed their check against measurements, in every method. On 31 measured rates of molecules in water, ωB97M-V's barriers are 13 kJ/mol (17%) off on average, which is over a hundredfold in rate. It orders 49 of 53 clearly different pairs of molecules' rates rightly, but its differences are about as far off as the measured ones are large. Against 19 etch rates of Si, Ge and their compounds, each taken as one site's barrier, it's 27 kJ/mol (30%) off, and orders only 16 of 21 clear pairs rightly, so it doesn't predict selectivities. Its 22 activation energies are 30 kJ/mol (51%) too low on average. No molecule tested an oxidation, fluoride's attack on Si, or any bond of Si or Ge but Si–O, and nothing tested HfO₂, ZrO₂, a low-k film or any III–V compound but AlN. Water's own path also runs in such a bath, so a barrier above water's doesn't mean that this etchant slows the step. In our own tests, three new searches in place of the one, with an earlier and less thorough way of following them up, moved 102 barriers by 4 kJ/mol (6%) on average, 13 of them by over 10, and by at most 26. Converging and vibrating the structures again in a triple-zeta basis on every atom moved 21 smaller cases' barriers by 1.2 kJ/mol (1.4%) on average, and by at most 4. The forces leave out the grid's response. Adding it, on a finer grid, moved 34 structures' free energies by 0.3 kJ/mol on average (0.4% of a typical barrier), and by at most 3.", "separate_reactants": {"about": "The zero of every level is the cluster alone at 1 mol/L, and the etchant together with its waters at 1 mol/L, each in the continuum.", "cluster": {"centre": "Si2", "centre's_charge": 2.04, "centre's_neighbours": [{"atoms": "Si2–C1", "group": "CH₃, which leaves", "length_ang": 1.815, "bond_order": 0.85, "charge": -0.97}, {"atoms": "Si2–F3", "group": "F", "length_ang": 1.599, "bond_order": 0.65, "charge": -0.57, "hydrogen_bonds_accepted": 0, "angle_from_the_leaving_atom": 113}, {"atoms": "Si2–F4", "group": "F", "length_ang": 1.599, "bond_order": 0.65, "charge": -0.57, "hydrogen_bonds_accepted": 0, "angle_from_the_leaving_atom": 113}, {"atoms": "Si2–F5", "group": "F", "length_ang": 1.599, "bond_order": 0.65, "charge": -0.57, "hydrogen_bonds_accepted": 0, "angle_from_the_leaving_atom": 113}], "highest_filled_eV": -12.514, "lowest_empty_eV": 0.85}, "etchant_with_its_waters": {"molecules": "NH₃ + 4 H₂O", "highest_filled_eV": -10.638, "imaginary_modes_counted_as_real_per_cm": ["34i"]}}, "mechanism": "associative: the centre takes a new group, and the bond breaks afterwards", "lowest_path_found": [{"point": "the reactants' complex", "molecules": "SiCH₃F₃ + NH₃ + 4 H₂O", "free_energy_at_25_C_kJ_per_mol": {"ωB97M-V": 30.0, "PBE0-D3(BJ)": 31.2, "r²SCAN-D4": 27.2, "LC-ωPBE-D3(BJ)": 31.6, "CCSD(T)": 32.9, "ωB97M-V in C-PCM": 36.8}, "energy_without_thermal_terms_by_ωB97M-V_kJ_per_mol": -20.4, "centre": "Si2", "centre's_charge": 2.02, "centre's_neighbours": [{"atoms": "Si2–C5", "group": "CH₃, which leaves", "length_ang": 1.816, "bond_order": 0.85, "charge": -0.96}, {"atoms": "Si2–F1", "group": "F", "length_ang": 1.598, "bond_order": 0.65, "charge": -0.57, "hydrogen_bonds_accepted": 0, "angle_from_the_leaving_atom": 114}, {"atoms": "Si2–F3", "group": "F", "length_ang": 1.602, "bond_order": 0.65, "charge": -0.58, "hydrogen_bonds_accepted": 0, "angle_from_the_leaving_atom": 112}, {"atoms": "Si2–F4", "group": "F", "length_ang": 1.596, "bond_order": 0.66, "charge": -0.57, "hydrogen_bonds_accepted": 0, "angle_from_the_leaving_atom": 114}]}, {"point": "saddle 1", "what": "Between the two ends of its descents, Si2–O10 forms and H24 moves from O10 to N7.", "unstable_mode_per_cm": "47i", "that_mode_mostly_changes": ["Si2–O10"], "free_energy_at_25_C_kJ_per_mol": {"ωB97M-V": 35.8, "PBE0-D3(BJ)": 39.0, "r²SCAN-D4": 34.2, "LC-ωPBE-D3(BJ)": 39.3, "CCSD(T)": 39.7, "ωB97M-V in C-PCM": 36.5}, "energy_without_thermal_terms_by_ωB97M-V_kJ_per_mol": -15.5, "centre": "Si2", "centre's_charge": 2.01, "centre's_neighbours": [{"atoms": "Si2–C5", "group": "CH₃, which leaves", "length_ang": 1.819, "bond_order": 0.85, "charge": -0.96}, {"atoms": "Si2–F1", "group": "F", "length_ang": 1.611, "bond_order": 0.63, "charge": -0.58, "hydrogen_bonds_accepted": 0, "angle_from_the_leaving_atom": 109}, {"atoms": "Si2–F3", "group": "F", "length_ang": 1.598, "bond_order": 0.65, "charge": -0.57, "hydrogen_bonds_accepted": 0, "angle_from_the_leaving_atom": 117}, {"atoms": "Si2–F4", "group": "F", "length_ang": 1.599, "bond_order": 0.65, "charge": -0.57, "hydrogen_bonds_accepted": 0, "angle_from_the_leaving_atom": 117}, {"atoms": "Si2–O10", "group": "OH₂", "length_ang": 2.96, "bond_order": 0.06, "charge": -0.8, "hydrogen_bonds_accepted": 1, "angle_from_the_leaving_atom": 80}]}, {"point": "intermediate 1", "what": "an adduct", "molecules": "SiCH₄OF₃⁻ + NH₄⁺ + 3 H₂O", "free_energy_at_25_C_kJ_per_mol": {"ωB97M-V": -12.7, "PBE0-D3(BJ)": -9.1, "r²SCAN-D4": -16.0, "LC-ωPBE-D3(BJ)": -13.1, "CCSD(T)": -3.3, "ωB97M-V in C-PCM": -5.8}, "energy_without_thermal_terms_by_ωB97M-V_kJ_per_mol": -82.4, "centre": "Si2", "centre's_charge": 1.89, "centre's_neighbours": [{"atoms": "Si2–C5", "group": "CH₃, which leaves", "length_ang": 1.863, "bond_order": 0.79, "charge": -0.93}, {"atoms": "Si2–F1", "group": "F", "length_ang": 1.738, "bond_order": 0.47, "charge": -0.63, "hydrogen_bonds_accepted": 1, "angle_from_the_leaving_atom": 94}, {"atoms": "Si2–F3", "group": "F", "length_ang": 1.652, "bond_order": 0.59, "charge": -0.6, "hydrogen_bonds_accepted": 0, "angle_from_the_leaving_atom": 119}, {"atoms": "Si2–F4", "group": "F", "length_ang": 1.768, "bond_order": 0.45, "charge": -0.63, "hydrogen_bonds_accepted": 1, "angle_from_the_leaving_atom": 91}, {"atoms": "Si2–O9", "group": "OH", "length_ang": 1.683, "bond_order": 0.7, "charge": -0.89, "hydrogen_bonds_accepted": 1, "angle_from_the_leaving_atom": 124}], "imaginary_modes_counted_as_real_per_cm": ["22i"]}, {"point": "saddle 2", "what": "Between the two ends of its descents, Si2–O9 forms, Si2–C5 breaks and H22 moves from O9 to C5.", "unstable_mode_per_cm": "1475i", "that_mode_mostly_changes": ["C5–H22", "O9–H22"], "free_energy_at_25_C_kJ_per_mol": {"ωB97M-V": 131.3, "PBE0-D3(BJ)": 131.2, "r²SCAN-D4": 115.1, "LC-ωPBE-D3(BJ)": 127.9, "CCSD(T)": 147.3, "ωB97M-V in C-PCM": 133.7}, "energy_without_thermal_terms_by_ωB97M-V_kJ_per_mol": 71.2, "centre": "Si2", "centre's_charge": 1.93, "centre's_neighbours": [{"atoms": "Si2–C5", "group": "CH₃, which leaves", "length_ang": 2.178, "bond_order": 0.37, "charge": -0.91}, {"atoms": "Si2–F1", "group": "F", "length_ang": 1.7, "bond_order": 0.51, "charge": -0.65, "hydrogen_bonds_accepted": 0, "angle_from_the_leaving_atom": 89}, {"atoms": "Si2–F3", "group": "F", "length_ang": 1.68, "bond_order": 0.54, "charge": -0.63, "hydrogen_bonds_accepted": 0, "angle_from_the_leaving_atom": 88}, {"atoms": "Si2–F4", "group": "F", "length_ang": 1.689, "bond_order": 0.51, "charge": -0.65, "hydrogen_bonds_accepted": 0, "angle_from_the_leaving_atom": 89}, {"atoms": "Si2–O6", "group": "OH", "length_ang": 1.725, "bond_order": 0.61, "charge": -0.89, "hydrogen_bonds_accepted": 1, "angle_from_the_leaving_atom": 174}, {"atoms": "Si2–O9", "group": "OH₂", "length_ang": 1.888, "bond_order": 0.39, "charge": -0.79, "hydrogen_bonds_accepted": 1, "angle_from_the_leaving_atom": 78}], "other_changing_bonds": [{"atoms": "C5–H22", "length_ang": 1.416, "bond_order": 0.35}, {"atoms": "O9–H22", "length_ang": 1.215, "bond_order": 0.4}]}, {"point": "the products' complex", "molecules": "SiH₂O₂F₃⁻ + CH₄ + NH₄⁺ + 2 H₂O", "free_energy_at_25_C_kJ_per_mol": {"ωB97M-V": -114.2, "PBE0-D3(BJ)": -105.7, "r²SCAN-D4": -119.9, "LC-ωPBE-D3(BJ)": -114.7, "CCSD(T)": -109.5, "ωB97M-V in C-PCM": -115.8}, "energy_without_thermal_terms_by_ωB97M-V_kJ_per_mol": -176.8, "centre": "Si2", "centre's_charge": 2.0, "centre's_neighbours": [{"atoms": "Si2–C5", "group": "CH₄, which leaves", "length_ang": 4.428, "bond_order": 0, "charge": -0.67}, {"atoms": "Si2–F1", "group": "F", "length_ang": 1.69, "bond_order": 0.5, "charge": -0.65, "hydrogen_bonds_accepted": 0}, {"atoms": "Si2–F3", "group": "F", "length_ang": 1.714, "bond_order": 0.5, "charge": -0.66, "hydrogen_bonds_accepted": 0}, {"atoms": "Si2–F4", "group": "F", "length_ang": 1.642, "bond_order": 0.59, "charge": -0.61, "hydrogen_bonds_accepted": 0}, {"atoms": "Si2–O6", "group": "OH", "length_ang": 1.676, "bond_order": 0.68, "charge": -0.89, "hydrogen_bonds_accepted": 1}, {"atoms": "Si2–O9", "group": "OH", "length_ang": 1.675, "bond_order": 0.68, "charge": -0.88, "hydrogen_bonds_accepted": 1}]}], "barrier": {"at_25_C_kJ_per_mol": {"ωB97M-V": 144.0, "PBE0-D3(BJ)": 140.3, "r²SCAN-D4": 131.1, "LC-ωPBE-D3(BJ)": 141.0, "CCSD(T)": 150.6, "ωB97M-V in C-PCM": 139.5}, "range_over_the_methods_kJ_per_mol": 19.5, "that_range_as_percent_of_ωB97M-V's_barrier": 14, "by_ωB97M-V_it_runs": "from intermediate 1 to saddle 2", "its_parts_by_ωB97M-V_kJ_per_mol": {"energy_in_a_vacuum": 194.7, "the_continuum": -41.0, "zero_point_energy": -13.3, "thermal_enthalpy": -2.2, "minus_T_times_entropy": 5.9}, "the_same_rise_by_the_structures'_B3LYP-D4_kJ_per_mol": 159.1}, "rates": [{"celsius": 25, "barrier_by_ωB97M-V_kJ_per_mol": 144.0, "log10_of_the_rate_per_second_with_1_mol_per_L_of_etchant": {"ωB97M-V": -12.4, "PBE0-D3(BJ)": -11.8, "r²SCAN-D4": -10.2, "LC-ωPBE-D3(BJ)": -11.9, "CCSD(T)": -13.6, "ωB97M-V in C-PCM": -11.7}, "log10_of_the_dilute_rate_constant_from_the_separate_reactants_by_ωB97M-V_L_per_mol_s": -10.2}, {"celsius": 80, "barrier_by_ωB97M-V_kJ_per_mol": 144.8, "log10_of_the_rate_per_second_with_1_mol_per_L_of_etchant": {"ωB97M-V": -8.5, "PBE0-D3(BJ)": -8.2, "r²SCAN-D4": -6.6, "LC-ωPBE-D3(BJ)": -8.1, "CCSD(T)": -10.6, "ωB97M-V in C-PCM": -8.6}}], "another_path": {"mechanism": "associative: the centre takes a new group, and the bond breaks afterwards", "points": ["the reactants' complex", "saddle 1", "intermediate 1", {"point": "saddle 3", "what": "Between the two ends of its descents, Si2–O6 forms.", "unstable_mode_per_cm": "58i", "that_mode_mostly_changes": ["Si2–O6"], "free_energy_at_25_C_kJ_per_mol": {"ωB97M-V": 36.1, "PBE0-D3(BJ)": 44.6, "r²SCAN-D4": 35.2, "LC-ωPBE-D3(BJ)": 37.7, "CCSD(T)": 48.0, "ωB97M-V in C-PCM": 42.2}, "energy_without_thermal_terms_by_ωB97M-V_kJ_per_mol": -34.0, "centre": "Si2", "centre's_charge": 1.88, "centre's_neighbours": [{"atoms": "Si2–C5", "group": "CH₃, which leaves", "length_ang": 1.893, "bond_order": 0.75, "charge": -0.92}, {"atoms": "Si2–F1", "group": "F", "length_ang": 1.678, "bond_order": 0.53, "charge": -0.6, "hydrogen_bonds_accepted": 1, "angle_from_the_leaving_atom": 101}, {"atoms": "Si2–F3", "group": "F", "length_ang": 1.703, "bond_order": 0.52, "charge": -0.64, "hydrogen_bonds_accepted": 0, "angle_from_the_leaving_atom": 91}, {"atoms": "Si2–F4", "group": "F", "length_ang": 1.694, "bond_order": 0.55, "charge": -0.63, "hydrogen_bonds_accepted": 0, "angle_from_the_leaving_atom": 163}, {"atoms": "Si2–O6", "group": "OH₂", "length_ang": 2.679, "bond_order": 0.1, "charge": -0.78, "hydrogen_bonds_accepted": 0, "angle_from_the_leaving_atom": 85}, {"atoms": "Si2–O9", "group": "OH", "length_ang": 1.765, "bond_order": 0.56, "charge": -0.86, "hydrogen_bonds_accepted": 2, "angle_from_the_leaving_atom": 91}]}, {"point": "intermediate 2", "what": "an adduct", "molecules": "SiCH₆O₂F₃⁻ + NH₄⁺ + 2 H₂O", "free_energy_at_25_C_kJ_per_mol": {"ωB97M-V": 35.0, "PBE0-D3(BJ)": 44.8, "r²SCAN-D4": 31.6, "LC-ωPBE-D3(BJ)": 35.3, "CCSD(T)": 48.9, "ωB97M-V in C-PCM": 40.9}, "energy_without_thermal_terms_by_ωB97M-V_kJ_per_mol": -38.2, "centre": "Si2", "centre's_charge": 1.85, "centre's_neighbours": [{"atoms": "Si2–C5", "group": "CH₃, which leaves", "length_ang": 1.907, "bond_order": 0.74, "charge": -0.91}, {"atoms": "Si2–F1", "group": "F", "length_ang": 1.726, "bond_order": 0.48, "charge": -0.66, "hydrogen_bonds_accepted": 0, "angle_from_the_leaving_atom": 92}, {"atoms": "Si2–F3", "group": "F", "length_ang": 1.715, "bond_order": 0.49, "charge": -0.66, "hydrogen_bonds_accepted": 0, "angle_from_the_leaving_atom": 94}, {"atoms": "Si2–F4", "group": "F", "length_ang": 1.703, "bond_order": 0.51, "charge": -0.65, "hydrogen_bonds_accepted": 0, "angle_from_the_leaving_atom": 97}, {"atoms": "Si2–O6", "group": "OH₂", "length_ang": 2.113, "bond_order": 0.28, "charge": -0.71, "hydrogen_bonds_accepted": 0, "angle_from_the_leaving_atom": 87}, {"atoms": "Si2–O9", "group": "OH", "length_ang": 1.78, "bond_order": 0.55, "charge": -0.84, "hydrogen_bonds_accepted": 2, "angle_from_the_leaving_atom": 170}]}, {"point": "saddle 4", "what": "Between the two ends of its descents, Si2–C5 breaks and H14 moves from O6 to C5.", "unstable_mode_per_cm": "1504i", "that_mode_mostly_changes": ["C5–H14", "O6–H14"], "free_energy_at_25_C_kJ_per_mol": {"ωB97M-V": 131.7, "PBE0-D3(BJ)": 132.1, "r²SCAN-D4": 113.3, "LC-ωPBE-D3(BJ)": 128.1, "CCSD(T)": 148.9, "ωB97M-V in C-PCM": 136.9}, "energy_without_thermal_terms_by_ωB97M-V_kJ_per_mol": 66.8, "centre": "Si2", "centre's_charge": 1.93, "centre's_neighbours": [{"atoms": "Si2–C5", "group": "CH₃, which leaves", "length_ang": 2.178, "bond_order": 0.37, "charge": -0.9}, {"atoms": "Si2–F1", "group": "F", "length_ang": 1.693, "bond_order": 0.51, "charge": -0.65, "hydrogen_bonds_accepted": 0, "angle_from_the_leaving_atom": 89}, {"atoms": "Si2–F3", "group": "F", "length_ang": 1.694, "bond_order": 0.5, "charge": -0.65, "hydrogen_bonds_accepted": 0, "angle_from_the_leaving_atom": 89}, {"atoms": "Si2–F4", "group": "F", "length_ang": 1.686, "bond_order": 0.53, "charge": -0.63, "hydrogen_bonds_accepted": 0, "angle_from_the_leaving_atom": 88}, {"atoms": "Si2–O6", "group": "OH₂", "length_ang": 1.843, "bond_order": 0.44, "charge": -0.84, "hydrogen_bonds_accepted": 0, "angle_from_the_leaving_atom": 79}, {"atoms": "Si2–O9", "group": "OH", "length_ang": 1.745, "bond_order": 0.57, "charge": -0.85, "hydrogen_bonds_accepted": 2, "angle_from_the_leaving_atom": 175}], "other_changing_bonds": [{"atoms": "C5–H14", "length_ang": 1.41, "bond_order": 0.36}, {"atoms": "O6–H14", "length_ang": 1.227, "bond_order": 0.39}]}, "the products' complex"], "barrier_at_25_C_kJ_per_mol": {"ωB97M-V": 144.4, "PBE0-D3(BJ)": 141.2, "r²SCAN-D4": 129.3, "LC-ωPBE-D3(BJ)": 141.2, "CCSD(T)": 152.2, "ωB97M-V in C-PCM": 142.7}}, "net_reaction": {"about": "That bond's reaction with the neutral reagent, between separate molecules in the continuum with no explicit water, each at 1 mol/L but for water, which is pure. Against eight measured equilibria, ωB97M-V's net reactions are 28 kJ/mol (109%) too favourable for the four in which HF replaces a borate's OH, and 6 (47%) off on average for the rest.", "smiles": "C[Si](F)(F)F + O >> C + O[Si](F)(F)F", "free_energy_at_25_C_kJ_per_mol": {"ωB97M-V": -81.3, "PBE0-D3(BJ)": -76.2, "r²SCAN-D4": -86.6, "LC-ωPBE-D3(BJ)": -76.2, "CCSD(T)": -84.9, "ωB97M-V in C-PCM": -90.8}, "energy_without_thermal_terms_by_ωB97M-V_kJ_per_mol": -70.7}, "starts_in_the_search": 8245, "series": ["Si–CH₃, with OH or F on the centre, in which what changes is the number of F groups on the centre", "SiF₃ bound to an organic group, in which what changes is the group that leaves", "SiF₃ bound to a bridging C, in which what changes is the group that leaves", "SiF₃–CH₃ with each etchant"], "structures_ang": {"the separate cluster": ["C -0.373 -0.771 -0.523", "Si 0.302 0.623 0.422", "F 0.434 0.323 1.987", "F 1.766 1.061 -0.048", "F -0.587 1.948 0.321", "H 0.281 -1.651 -0.417", "H -0.444 -0.506 -1.590", "H -1.378 -1.027 -0.152"], "the reactants' complex": ["F 2.249 0.624 -0.680", "Si 1.090 0.464 -1.769", "F 1.275 1.725 -2.741", "F -0.285 0.748 -1.010", "C 1.135 -1.111 -2.672", "O -1.653 -2.327 -0.565", "N 0.746 2.709 1.478", "O -2.635 -0.266 0.972", "O 0.771 -1.865 0.836", "O -0.282 0.321 2.241", "H 1.062 -1.956 -1.973", "H 0.294 -1.158 -3.382", "H 2.079 -1.190 -3.234", "H -2.083 -1.590 -0.064", "H -1.590 -2.006 -1.477", "H 1.709 2.609 1.149", "H 0.208 3.092 0.697", "H 0.757 3.426 2.206", "H -1.829 -0.027 1.496", "H -3.294 -0.541 1.627", "H 0.468 -1.098 1.369", "H -0.018 -2.101 0.302", "H 0.106 1.226 1.986", "H -0.277 0.292 3.210"], "saddle 1": ["F 3.005 -1.454 -1.764", "Si 1.843 -0.767 -0.885", "F 0.619 -0.706 -1.911", "F 1.520 -1.896 0.200", "C 2.450 0.826 -0.248", "O -1.185 2.022 -1.097", "N 0.664 -0.176 3.126", "O -2.645 0.048 -2.358", "O -2.268 -1.823 -0.362", "O -0.521 0.117 0.663", "H 2.776 1.451 -1.094", "H 3.321 0.645 0.403", "H 1.678 1.359 0.320", "H -0.873 1.398 -0.389", "H -0.390 2.249 -1.602", "H 1.639 0.120 3.044", "H 0.257 0.365 3.893", "H 0.682 -1.151 3.437", "H -2.160 0.820 -1.972", "H -3.553 0.359 -2.488", "H -2.495 -1.194 -1.091", "H -3.100 -1.973 0.109", "H -1.126 -0.634 0.484", "H -0.139 -0.004 1.583"], "intermediate 1": ["F 0.241 0.585 -2.111", "Si -0.947 -0.201 -1.116", "F 0.254 -1.180 -0.542", "F -2.037 -0.984 0.034", "C -1.980 -0.781 -2.554", "O 1.213 2.001 0.990", "N 1.452 -0.527 2.174", "O 2.687 1.447 -1.313", "O -1.167 1.261 -0.313", "O -1.196 -1.412 2.561", "H -1.636 -0.389 -3.521", "H -3.033 -0.491 -2.408", "H -1.958 -1.883 -2.597", "H 0.339 1.863 0.561", "H 1.393 0.440 1.761", "H 1.928 -1.148 1.511", "H 1.984 -0.500 3.049", "H 0.487 -0.893 2.356", "H -1.556 -1.319 1.650", "H 1.842 1.131 -1.701", "H 1.845 1.923 0.239", "H -1.838 1.217 0.385", "H 2.954 2.197 -1.865", "H -1.270 -2.357 2.767"], "saddle 2": ["F -0.086 2.267 -0.754", "Si -0.305 0.640 -1.198", "F -0.542 1.053 -2.809", "F -0.578 -0.997 -1.511", "C -2.448 0.898 -0.904", "O 1.396 0.364 -1.281", "N 2.102 -2.162 -0.535", "O 0.083 -2.327 1.436", "O -0.498 0.215 0.632", "O 0.432 2.053 2.432", "H -2.577 1.932 -1.250", "H -2.846 0.193 -1.647", "H -3.112 0.798 -0.020", "H 1.924 -1.170 -0.857", "H 1.929 1.129 -1.027", "H -0.178 -1.396 1.220", "H 1.936 -2.813 -1.310", "H 3.068 -2.268 -0.210", "H 1.436 -2.367 0.245", "H 0.361 -2.304 2.364", "H -0.184 0.915 1.261", "H -1.563 0.527 0.137", "H 0.135 1.870 3.337", "H 0.115 2.951 2.248"], "the products' complex": ["F 2.013 -0.637 0.108", "Si 2.130 0.919 -0.542", "F 2.258 2.491 -1.212", "F 3.754 0.735 -0.701", "C -2.289 0.994 -0.283", "O 1.147 0.426 -1.806", "N -0.405 -1.853 -1.360", "O -0.123 0.259 2.625", "O 1.546 1.545 0.898", "O -1.106 -1.941 1.348", "H -2.705 0.772 0.711", "H -2.691 1.951 -0.645", "H -2.566 0.192 -0.982", "H -1.195 1.055 -0.215", "H 0.922 1.115 -2.447", "H 0.148 -0.989 -1.568", "H -1.260 -1.862 -1.926", "H 0.156 -2.678 -1.595", "H -0.730 -1.161 1.835", "H 0.403 0.033 3.406", "H 0.507 0.720 2.015", "H 1.450 2.509 0.906", "H -0.705 -2.716 1.769", "H -0.658 -1.881 -0.340"], "saddle 3": ["F 2.216 0.391 0.048", "Si 1.079 -0.297 -0.977", "F 1.843 0.119 -2.441", "F 1.872 -1.788 -1.119", "C -0.150 1.129 -1.172", "O -0.506 -1.614 -2.689", "N -0.468 0.401 2.508", "O -2.486 -1.467 -0.697", "O 0.048 -1.074 0.227", "O 1.529 2.326 1.911", "H 0.392 2.050 -1.441", "H -0.882 0.938 -1.970", "H -0.713 1.324 -0.247", "H -0.682 -1.012 -3.427", "H -1.340 -1.623 -2.172", "H 0.223 1.183 2.444", "H -0.306 -0.138 3.365", "H -1.422 0.778 2.523", "H -2.809 -2.326 -0.385", "H -1.623 -1.330 -0.230", "H -0.334 -0.213 1.661", "H 0.372 -1.947 0.495", "H 2.242 2.454 2.555", "H 1.905 1.733 1.230"], "intermediate 2": ["F 1.668 -1.840 -0.793", "Si 1.214 -0.345 -0.060", "F 0.522 1.113 0.519", "F 1.655 -0.855 1.505", "C 2.878 0.463 -0.524", "O 0.526 0.207 -1.980", "N -1.049 -1.047 2.742", "O -2.709 0.390 -0.125", "O -0.426 -1.018 0.099", "O -1.574 1.875 -2.086", "H 3.681 0.055 0.113", "H 3.173 0.263 -1.567", "H 2.870 1.556 -0.384", "H 1.232 0.595 -2.521", "H -0.225 0.867 -2.005", "H -0.810 -1.082 1.706", "H -0.871 -0.103 3.102", "H -2.037 -1.281 2.891", "H -2.104 1.425 -1.379", "H -1.886 -0.166 -0.058", "H -3.400 -0.214 -0.435", "H -0.484 -1.906 -0.281", "H -1.379 2.758 -1.736", "H -0.463 -1.713 3.257"], "saddle 4": ["F 1.593 -1.898 -0.906", "Si 0.988 -0.481 -0.203", "F 0.392 0.967 0.444", "F 1.715 -0.865 1.269", "C 2.823 0.553 -0.760", "O 0.561 0.095 -1.900", "N -1.009 -0.868 2.815", "O -2.766 0.305 -0.278", "O -0.549 -1.227 0.150", "O -1.482 1.928 -2.070", "H 3.561 -0.257 -0.695", "H 3.116 1.152 -1.648", "H 2.923 1.234 0.095", "H 1.681 0.483 -1.585", "H -0.104 0.830 -1.941", "H -0.869 -1.070 1.784", "H -0.891 0.138 2.983", "H -1.949 -1.149 3.113", "H -2.043 1.429 -1.425", "H -2.000 -0.309 -0.143", "H -3.464 -0.241 -0.670", "H -0.612 -2.145 -0.152", "H -1.302 2.779 -1.642", "H -0.312 -1.381 3.367"]}, "run_times": ["search by a learned potential (OrbMol-v2) plus a model of solvation (24 atoms): 599 s on 32 vCPUs (AMD EPYC).", "convergence of saddles, with the descents to their ends, by B3LYP-D4 in C-PCM water, in PySCF, 4 runs (24 atoms): 482 to 678 s each on 8 vCPUs (AMD EPYC, Intel Xeon).", "relaxation of the lowest candidates by B3LYP-D4 in C-PCM water, in PySCF, 4 runs (24 atoms): 268 to 342 s each on 8 vCPUs (AMD EPYC, Intel Xeon).", "vibrations by B3LYP-D4 in C-PCM water, in PySCF, 8 runs (24 atoms): 458 to 715 s each on 16 vCPUs (AMD EPYC).", "search by a learned potential (OrbMol-v2) plus a model of solvation, 4 runs (3 to 8 atoms): 10 to 93 s each on 4 vCPUs (AMD EPYC).", "relaxation of the lowest candidates by B3LYP-D4 in C-PCM water, in PySCF, 5 runs (3 to 16 atoms): 16 to 155 s each on 4 vCPUs (AMD EPYC).", "vibrations by B3LYP-D4 in C-PCM water, in PySCF, 5 runs (3 to 16 atoms): 7 to 267 s each on 4 vCPUs (AMD EPYC).", "search by a learned potential (OrbMol-v2) plus a model of solvation (16 atoms): 433 s on 16 vCPUs (AMD EPYC).", "def2-TZVPD single points in PySCF, in four functionals in SMD water, and in ωB97M-V also in C-PCM and a vacuum, 13 runs (3 to 24 atoms): 18 to 716 s each on 4 vCPUs (AMD EPYC)."]}